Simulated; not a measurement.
{"subject": "Diffusion of one Pb adatom on bare GaN(10-10)", "series": ["Adatoms on bare GaN(10-10), in which the adatom changes", "Pb adatoms on bare faces of compounds and semiconductors, in which the substrate changes"], "substrate": "The cell has Ga₄₈N₄₈ and one adatom, in 10.85 × 10.35 Å at 118°, and is 24.6 Å high. The slab was cut from the bulk crystal, with 4 bilayers and a bare, relaxed back. The lowest 2 are held. Its lattice constants are r²SCAN+rVV10's. The clean slab was relaxed in each semilocal method, also from one random shake, which found nothing lower by over 0.02 eV.", "method": {"r²SCAN+rVV10": "Plane-wave PAW in the DFT code, with a cutoff of 510 eV (the middle of a smooth one), 2 × 2 k-points centred on Γ, Gaussian smearing of 0.01 eV extrapolated to zero, and a dipole correction. Spin is collinear, with a free moment. Each site and saddle is converged to 0.03 eV/Å on DFT's own forces, and each saddle's DFT curvature along its path is negative or nearly zero, unless a doubt says otherwise. Forces had an SCF tolerance of 1e-6 eV an atom, which is looser than the default. Each energy had the default, and the program's search for lower electronic states.", "rev-vdW-DF2": "Converged in the same way in the same cell, with a cutoff of 510 eV. Its points began at r²SCAN+rVV10's, and it had no search of its own for other sites or paths.", "PBEsol": "Converged in the same way in the same cell, with a cutoff of 510 eV. Its points began at r²SCAN+rVV10's, and it had no search of its own for other sites or paths.", "HSE06+D3(BJ)": "Single points on r²SCAN+rVV10's structures, at 510 eV, with the search for lower electronic states. D3 has its published weights, under which its coefficients can jump along a path, so the barriers are HSE06's without it. Only each route's highest saddle was repeated.", "search": "The learned potential PET-MAD-S v1.6.0, corrected to this case's 43 r²SCAN+rVV10 points, proposed the structures. From 18 unlike places it found 2 sites and traced 5 paths between sites. Exchange with the surface's atoms isn't covered. Every energy here is DFT's, but which sites a saddle joins, and the stability of each point in other directions, rest on that corrected potential. One more round let routes stop at minima beneath the surface that lie above the lowest site, and gave no clearly lower route on the corrected potential.", "left_out": "The energies have no zero-point or thermal part, and no spin–orbit coupling. The cell is neutral, and the surface has no defects but those named."}, "known_errors": ["Against 87 measured barriers on flat faces, mostly of metals, r²SCAN+rVV10's median error is 26% (0.08 eV), more often too high than too low, which misses our mark of 20%. Between cases that share an adatom or a substrate and differ by over 0.1 eV, it has the right order in 169 of 186 pairs, with a mean error of 47% of the mean difference. The measurements have errors too, and those of different laboratories sometimes differ severalfold. Only 9 of them aren't on metals (Ge(001), Si(001), TiO2(110), graphene), and there the median error is 31% (0.09 eV), or 26% in PBEsol.", "Against 26 measured adsorption energies of metal atoms, nearly all on metals, r²SCAN+rVV10's median error is 26% (0.53 eV; always guessing the measured median gives 15%), and it binds too strongly in 21. That misses our mark of 10%.", "A harder search from other starts, begun on another potential, was made for 19 random cases of this sort (4 slower ones, on the less symmetric faces above all, had not ended, and may do worse). It changed 1 of 18 barriers by over 0.03 eV (+0.12 eV), and 3 more had a value in only one of the searches. Rearranged structures are only met by chance, and it met one over 0.1 eV below the usual search's lowest in 4 of those cases. In one its lowest site was 0.1 eV (3%) lower.", "Thicker or wider slabs of this sort weren't tried with an adatom."], "meanings": "An adsorption energy is from the clean slab and the free atom, and is negative where the atom binds. A barrier for hopping is the highest saddle on the lowest route that was found from the adatom's lowest site to a copy of it, less that site's energy. A structure counts as rearranged, and not as a site, if an atom of the slab has left its place, or if the adatom lies over 2 Å below where it would touch the slab from above (by covalent radii).", "doubts": ["Some of these results are doubtful; see the notes after them."], "energies_eV": {"barrier for hopping, in the easiest direction": {"r²SCAN+rVV10": 0.386, "rev-vdW-DF2": 0.34, "PBEsol": 0.346, "HSE06": 0.525}, "barrier for hopping, in any other direction": {"r²SCAN+rVV10": 1.15, "rev-vdW-DF2": 1.258, "PBEsol": 1.255, "HSE06": 1.26}, "adsorption energy": {"r²SCAN+rVV10": -2.599, "rev-vdW-DF2": -2.697, "PBEsol": -2.651, "HSE06+D3(BJ)": -2.744}}, "agreement_between_methods": ["The barrier for hopping spans 0.185 eV among these 4 methods, or 46% of their mean size.", "The adsorption energy spans 0.145 eV among these 4 methods, or 5% of their mean size.", "They agree on the sign of each energy that more than one of them gives."], "rates_per_second": {"about": "At 25, 100, 250 and 400 °C, for crossing one copy of that saddle from the site that its barrier counts from, by transition-state theory with no tunnelling or recrossing. Every method takes r²SCAN+rVV10's prefactors, which treat the adatom alone, on a held slab, as a quantum harmonic oscillator. The prefactors haven't been checked against measurements, and an error of 0.1 eV in a barrier changes a rate 49-fold at 25 °C and 5.6-fold at 400 °C.", "hopping, in the easiest direction": {"prefactor": "2.1e12, 2.1e12, 2.1e12, 2.1e12 (assumed to be that for hopping in any other direction, so these rates may be tenfold off or more)", "r²SCAN+rVV10": "6.3e5, 1.3e7, 4.0e8, 2.7e9", "rev-vdW-DF2": "3.8e6, 5.3e7, 1.1e9, 5.9e9", "PBEsol": "3.0e6, 4.4e7, 9.7e8, 5.3e9", "HSE06": "2.8e3, 1.7e5, 1.8e7, 2.4e8", "fastest_over_slowest": "1.3e3, 3.2e2, 61, 24"}, "hopping, in any other direction": {"prefactor": "2.1e12, 2.1e12, 2.1e12, 2.1e12 (from vibrations of 0.6, 2.2 and 3.4 THz at the site, and 1.0 and 2.1 THz across the saddle)", "r²SCAN+rVV10": "7.6e-8, 6.1e-4, 1.7e1, 5.1e3", "rev-vdW-DF2": "1.1e-9, 2.1e-5, 1.6e0, 7.9e2", "PBEsol": "1.3e-9, 2.3e-5, 1.7e0, 8.4e2", "HSE06": "1.1e-9, 2.0e-5, 1.5e0, 7.7e2", "fastest_over_slowest": "72, 31, 11, 6.7"}}, "routes_in_r²SCAN+rVV10": {"barrier for hopping, in the easiest direction": "The route runs along [1-210]. On the corrected potential the route has 3 moves, of 1.7, 0.8 and 1.7 Å, and advances by (-2.8, -1.5) Å.", "barrier for hopping, in any other direction": "The route runs across [1-210]. On the corrected potential the route has 2 moves, of 1.7 and 4.1 Å, and advances by (2.5, -4.6) Å."}, "sites_and_saddles_in_r²SCAN+rVV10": {"lowest site": {"nearest_neighbours_A": "1 N at 2.30, 1 Ga at 2.84, 1 Ga at 3.36, 1 Ga at 3.37", "height_over_the_clean_slab's_outermost_atom_A": 2.03, "most_displaced_atom_of_the_slab": "Ga, by 0.48 Å", "adatom's_Bader_charge_e": 0.59, "adatom's_Hirshfeld_moment_muB": 0.0, "highest_filled_and_lowest_empty_level_at_the_sampled_k_points_from_the_vacuum_eV": {"r²SCAN+rVV10": [-4.45, -3.36], "HSE06+D3(BJ)": [-4.67, -3.03]}, "atoms_around_the_adatom_A": "Pb 0.00 0.00 0.00; N 0.50 -0.95 -2.03; Ga -1.05 1.92 -1.82; Ga 1.61 0.41 -2.92; Ga -1.24 -1.14 -2.91; N 0.66 2.07 -2.93; N -2.12 0.56 -2.93; Ga 1.38 -2.57 -2.29; N 3.26 0.56 -2.00; N -2.27 -2.44 -2.00"}, "saddle of the hop in the easiest direction": {"energy_over_the_lowest_site_eV": 0.386, "nearest_neighbours_A": "1 N at 2.31, 1 N at 2.83, 1 Ga at 2.99, 1 Ga at 3.15", "height_over_the_clean_slab's_outermost_atom_A": 1.88, "most_displaced_atom_of_the_slab": "Ga, by 0.34 Å", "adatom's_Bader_charge_e": 0.54, "adatom's_Hirshfeld_moment_muB": -0.01, "highest_filled_and_lowest_empty_level_at_the_sampled_k_points_from_the_vacuum_eV": {"r²SCAN+rVV10": [-4.31, -3.74], "HSE06+D3(BJ)": [-4.37, -3.44]}, "adatom's_rough_share_of_the_motion_along_the_path": 0.44, "atoms_around_the_adatom_A": "Pb 0.00 0.00 0.00; N -0.60 -0.84 -2.06; N 2.07 0.64 -1.82; Ga 0.48 0.50 -2.91; Ga 0.29 -2.48 -1.92; Ga -2.14 2.04 -1.81; N -0.45 2.18 -2.83; Ga -2.37 -1.05 -2.74; Ga 3.00 -0.93 -2.11; N 2.02 -2.40 -2.77"}, "saddle of the hop in another direction": {"energy_over_the_lowest_site_eV": 1.15, "nearest_neighbours_A": "2 Ga at 2.94", "height_over_the_clean_slab's_outermost_atom_A": 2.31, "most_displaced_atom_of_the_slab": "Ga, by 0.13 Å", "adatom's_Bader_charge_e": 0.35, "adatom's_Hirshfeld_moment_muB": 1.12, "cell's_moment_muB": 2.0, "highest_filled_and_lowest_empty_level_at_the_sampled_k_points_from_the_vacuum_eV": {"r²SCAN+rVV10": [-4.58, -3.65], "HSE06+D3(BJ)": [-4.79, -3.43]}, "adatom's_rough_share_of_the_motion_along_the_path": 0.97, "atoms_around_the_adatom_A": "Pb 0.00 0.00 0.00; Ga 1.16 1.15 -2.45; Ga -1.60 -0.35 -2.45; N 0.14 -0.27 -3.28; N 0.29 2.77 -2.32; N -2.48 1.26 -2.32; Ga 1.07 -1.96 -3.15; N 2.74 -1.76 -2.29; N -0.02 -3.26 -2.29"}, "other site 1": {"energy_over_the_lowest_site_eV": 0.113, "nearest_neighbours_A": "1 N at 2.36, 1 N at 2.70, 1 Ga at 2.77, 1 Ga at 3.08", "height_over_the_clean_slab's_outermost_atom_A": 1.97, "most_displaced_atom_of_the_slab": "Ga, by 0.43 Å", "adatom's_Bader_charge_e": 0.58, "adatom's_Hirshfeld_moment_muB": 0.0, "highest_filled_and_lowest_empty_level_at_the_sampled_k_points_from_the_vacuum_eV": {"r²SCAN+rVV10": [-4.33, -3.51]}, "atoms_around_the_adatom_A": "Pb 0.00 0.00 0.00; N 0.92 0.71 -2.06; N -1.73 -0.79 -1.92; Ga 1.82 -1.03 -1.82; Ga -0.73 0.51 -2.95; Ga -0.90 -2.42 -2.23; N 0.84 -2.34 -2.93; N -1.67 2.20 -2.89; Ga 2.07 2.01 -2.78"}}, "clean_surface": {"band_edges_on_a_Γ_centred_2x2_mesh_from_the_vacuum_eV": {"r²SCAN+rVV10": [-5.87, -3.9], "HSE06+D3(BJ)": [-6.27, -3.46]}, "the_same_at_the_k_points_of_the_adatom's_runs,_which_can_miss_the_edges": {"r²SCAN+rVV10": [-5.87, -3.91], "HSE06+D3(BJ)": [-6.27, -3.46]}}, "free_atom": {"moment_muB": {"r²SCAN+rVV10": 2.0, "rev-vdW-DF2": 2.0, "PBEsol": 2.0, "HSE06+D3(BJ)": 2.0}, "has_fractional_occupations_in": ["rev-vdW-DF2", "PBEsol"]}, "notes_on_the_results": {"doubts": ["For the saddle of the hop in another direction, the program warned in r²SCAN+rVV10 that it couldn't confirm the electronic state as the lowest.", "In r²SCAN+rVV10, rev-vdW-DF2, PBEsol and HSE06+D3(BJ) the spin differs between a site and its saddle. The barrier assumes that it changes freely, and a crossing of the two states elsewhere on the path could lie higher."]}, "run_times": ["r²SCAN+rVV10 relaxation of a clean slab (96 atoms): 100 s on 16 vCPUs (AMD EPYC).", "search for sites and paths on the learned potential PET-MAD-S v1.6.0 (97 atoms): 287 s on 8 vCPUs (AMD EPYC).", "r²SCAN+rVV10 single points that steer the search in the DFT code, 7 runs (97 atoms): 19 to 29 s each on one H100.", "search for sites and paths on the learned potential PET-MAD-S v1.6.0, corrected to the DFT points so far, 4 runs (97 atoms): 187 to 366 s each on 8 vCPUs (Intel Xeon).", "r²SCAN+rVV10 points that settle a minimum, and its search for lower states, in the DFT code, 2 runs (97 atoms): 42 to 62 s each on one H100.", "r²SCAN+rVV10 points that settle a saddle, and its search for lower states, in the DFT code, 3 runs (97 atoms): 61 to 92 s each on one H100.", "r²SCAN+rVV10 single point of a clean slab, with the search for lower states, in the DFT code (96 atoms): 75 s on 16 vCPUs (AMD EPYC).", "r²SCAN+rVV10 states of a free atom in the DFT code (1 atoms): 174 s on 8 vCPUs (AMD EPYC).", "r²SCAN+rVV10 single point of a clean slab, for its band edges, in the DFT code (96 atoms): 11 s on one H200.", "r²SCAN+rVV10 single points for the adatom's vibrations in the DFT code, 2 runs (97 atoms): 23 to 56 s each on one H100.", "rev-vdW-DF2 relaxation of a clean slab, 2 runs (96 atoms): 28 to 140 s each on 16 vCPUs (AMD EPYC).", "rev-vdW-DF2 single point of a clean slab, with the search for lower states, in the DFT code (96 atoms): 91 s on 16 vCPUs (AMD EPYC).", "rev-vdW-DF2 states of a free atom in the DFT code (1 atoms): 73 s on 8 vCPUs (AMD EPYC).", "rev-vdW-DF2 points that settle a minimum, and its search for lower states, in the DFT code, 2 runs (97 atoms): 28 to 30 s each on one H100.", "rev-vdW-DF2 points that settle a saddle, and its search for lower states, in the DFT code, 2 runs (97 atoms): 33 to 53 s each on one H100.", "PBEsol relaxation of a clean slab, 2 runs (96 atoms): 22 to 100 s each on 16 vCPUs (AMD EPYC).", "PBEsol single point of a clean slab, with the search for lower states, in the DFT code (96 atoms): 62 s on 16 vCPUs (AMD EPYC).", "PBEsol states of a free atom in the DFT code (1 atoms): 90 s on 8 vCPUs (AMD EPYC).", "PBEsol points that settle a minimum, and its search for lower states, in the DFT code, 2 runs (97 atoms): 24 to 43 s each on one H100.", "PBEsol points that settle a saddle, and its search for lower states, in the DFT code, 2 runs (97 atoms): 33 to 61 s each on one H100.", "HSE06+D3(BJ) single point of a clean slab, with the search for lower states, in the DFT code (96 atoms): 38 s on one H200.", "HSE06+D3(BJ) states of a free atom in the DFT code (1 atoms): 177 s on 8 vCPUs (AMD EPYC).", "HSE06+D3(BJ) single point of a clean slab, for its band edges, in the DFT code (96 atoms): 11 s on one H200.", "HSE06+D3(BJ) single points, with the search for lower states, in the DFT code (97 atoms): 141 s on one H100."]}